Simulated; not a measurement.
{"reaction": "[Ir(NH₃)₃(H₂O)₃]⁴⁺ + e⁻ ⇌ [Ir(NH₃)₃(H₂O)₃]³⁺", "what": "Reduction of Ir(IV) with 3 × ammonia, at a net charge of +4, to Ir(III), with no proton", "ligand": {"name": "ammonia", "as_a_neutral_molecule": "NH₃", "SMILES_without_its_movable_protons,_and_with_its_donors_numbered": "[NH3:1]"}, "about": "An equilibrium in water at 25 °C and infinite dilution, of the sort that decides what wet etches, cleans and polishes dissolve and keep in solution. A complex here has one central atom, and is given in its lowest form found, with whatever number of bound waters that has. Ions and ligands are crossed to fill series, so many of these species would really precipitate, polymerise or react further, or form too slowly to be seen, and none of that is considered.", "series": ["Reduction of M(IV) with 3 × ammonia, at a net charge of +4, to M(III), with no proton", "Reduction of Ir(IV) with 3 × L, at a net charge of +4, to Ir(III), with no proton", "Reduction of Ir(IV) with n × ammonia, at a net charge of +4, to Ir(III), with no proton", "Reduction of Ir(IV) with 3 × ammonia, at a net charge of q, to Ir(III), with no proton"], "method": {"solvent": "There are two models of the water, both inside a continuum. The fuller one gives each solute 12 explicit outer waters, beyond any that are bound to its centre. The other has no outer waters. The continuum has no hydrogen bonds, and hydrates small or highly charged ions too weakly, so without outer waters a reaction that neutralises charge is often too favourable by many powers of ten.", "structures": "The learned potential OrbMol-v2, with a cheap continuum and corrections from DFT, searched the number of bound waters, the donors, the protons' places, the shape and the conformation. The lowest forms were then relaxed in B3LYP-D4 by PySCF, in C-PCM water with SMD's radii, with def2-SVP on H to F, def2-TZVP on heavier atoms (less the main groups' f functions), and diffuse functions on N, chalcogens and halogens. They were ranked by their free energy in ωB97M-V, the main method, less 8 kJ/mol for each bound water, which is our estimate of its gain from outer waters. The lowest was given outer waters, as were any close second and any likely form with one or two more bound waters, which may last only among outer ones. The lowest of those was then taken, by that method and the potential's vibrations, or by DFT's own where those were in doubt. It's used in every method. The model with no outer waters uses the form from which that cluster was begun, which needn't be its own lowest. Except under its clusters, a species is described below as it is with no outer waters.", "outer_waters": "The learned potential searched about 250 arrangements of the outer waters on that form, and B3LYP-D4 relaxed the whole of the likeliest cluster in which the solute keeps its protons and ligands. Its vibrations are from one-sided differences of DFT's forces, less the potential's estimate of their anharmonic error. A solute X has the chemical potential of X(H₂O)₁₂, less that of (H₂O)₁₂ at a twelfth of the liquid's concentration. One minimum so stands for the liquid's many arrangements. Bound waters may come off as it relaxes, which leaves more than 12 outer ones, and those further ones are subtracted at water's own chemical potential. The solute's conformation isn't searched again among the waters, so it may keep an inner hydrogen bond that they would really open. A free ligand, or an ion with only water's ligands, usually has the mean of two or three independent searches. Any CCSD(T) value with outer waters is ωB97M-V's, plus what CCSD(T) changes in the reaction without them, in which each proton is for this counted as H₃O⁺ less H₂O. There is none if a species has another form among the waters.", "free_energies": "All methods share the terms for nuclear motion: a rigid rotor with B3LYP-D4's unscaled harmonic vibrations, from differences of its forces, with Grimme's free-rotor entropy for modes under about 100 cm⁻¹. Small imaginary wavenumbers, which waters' nearly free turns often give, count as real. The terms include the spin's multiplicity and the symmetry number, which for a complex and its clusters is that of its donors on the nearest ideal polyhedron, halved if it's chiral and its ligand isn't. A linear complex has the whole molecule's, if that is larger. Other forms, conformers and orbital degeneracy aren't counted. Solutes are at 1 mol/L, and water is the pure liquid.", "further_searches": "In a cluster of [Ir(NH₃)₃(H₂O)₃]⁴⁺, the centre took an electron from an outer water, so that it was no longer this ion. The outer waters were searched again, with a closed-shell element standing in for the centre in the learned potential, and that cluster is used.", "energies": "Final energies are single points by PySCF, in the def2-TZVPD basis with density fitting, in SMD's continuum of water at 25 °C, with SMD18's radii for Br and I and at least 2 Å for each metal. Elements past Kr have def2's scalar-relativistic core potentials, and there is no other relativity, no spin–orbit coupling and no counterpoise correction. The second continuum is C-PCM, with 1.2 times the van der Waals radii (1.32 Å for H, and at least 2.4 Å for metals) and no surface tensions. The values in a vacuum are on the same structures. There most ions with two or more negative charges don't bind their last electrons, which only the basis holds in. Open shells are unrestricted. Several fillings of the centre's open shell were tried where its levels lie close.", "water": "With outer waters, a water molecule's chemical potential is the step from (H₂O)₁₂ to (H₂O)₁₃, by the means of about 16 searches of each. Without them, it's that of one molecule in the continuum, at 55.34 mol/L.", "protons": "With outer waters, the proton's chemical potential is calculated, as the step from (H₂O)₁₂ to H⁺(H₂O)₁₂. Without them it isn't calculated: its hydration free energy is −1112.5 kJ/mol, which Tissandier and colleagues derived from measurements (as given by Kelly, Cramer and Truhlar, J. Phys. Chem. B 111, 408).", "electrons": "The electron is at the standard hydrogen electrode, with H₂ gas at 1 bar calculated in the same method.", "properties": "Charges, spins and Wiberg's bond orders are of ωB97M-V's orbitals in SMD, in intrinsic atomic orbitals that are built on the free atoms' Hartree–Fock orbitals. The frontier levels are that calculation's too, where the lowest empty one is often a diffuse state, and the dipole is about the centre of mass.", "tests": "Of 464 species that were searched again with twice the starts, 13 came out over 14 kJ/mol lower with outer waters, which is 2.5 powers of ten in a constant, and 13 as much higher. The largest fall was 25 kJ/mol. Of 925 searches of outer waters on ions that had several, 1 ended over 25 kJ/mol above their middle one, or the lower of two. Such a stray is left out, but wouldn't be noticed in a complex with a ligand, which nearly always has only one. In 189 reactions with no outer waters, ωB97M-V/def2-QZVPPD was 2.9 kJ/mol from the main method on average (4.2% of their free energies' mean size). In 189 reactions with no outer waters, ωB97M-V by Psi4 was 0.9 kJ/mol from the main method on average (1.3% of their free energies' mean size).", "runs": "The runs below include those on rival forms, whose warnings needn't apply to the forms that are used."}, "doubts": ["Some of these results are doubtful; see the notes after them."], "results": [{"model": "with 12 outer waters", "equation": "[Ir(NH₃)₃(H₂O)₃]⁴⁺ + e⁻ ⇌ [Ir(NH₃)₃(H₂O)₃]³⁺", "known_error": "Against 76 potentials that were measured, or follow from measured constants, ωB97M-V's values with 12 outer waters were 0.20 V off on average (34% of their mean size), with a mean error of +0.12. The other methods' average misses were: PBE0-D3(BJ) 0.19, r²SCAN-D4 0.31, CCSD(T) 0.08 (on 12). Between like-charged cases that differ only in the ion or the ligand, the 104 changes were off by 35% of their measured mean size, and 96% of the 83 of 0.2 V or more had the right sign. Within one oxidation state, the 46 changes were off by 14% of their measured mean size, and 100% of the 35 of 0.2 V or more had the right sign. The check of ωB97M-V, whose marks were 0.3 V, 50% and 85%, was passed. For the 5 with this ligand, the mean error was +0.09, with a standard deviation of 0.03. Too few have this case's charges or this ion to give an error for those.", "scatter": "Independent searches of one solute's outer waters scatter by about 6 kJ/mol, which here is a standard deviation of about 0.08 in the value.", "standard potential against the hydrogen electrode, in V": {"ωB97M-V": 2.41, "PBE0-D3(BJ)": 2.14, "r²SCAN-D4": 1.77}, "agreement": "The 3 methods agree in sign, and span 0.64, or 27% of ωB97M-V's value. They share the structures and the model of the water, whose errors aren't in that spread."}, {"model": "with no outer waters", "equation": "[Ir(NH₃)₃(H₂O)₃]⁴⁺ + e⁻ ⇌ [Ir(NH₃)₃(H₂O)₃]³⁺", "known_error": "Against 76 potentials that were measured, or follow from measured constants, ωB97M-V's values with no outer waters were 0.47 V off on average (83% of their mean size), with a mean error of +0.43. The other methods' average misses were: PBE0-D3(BJ) 0.36, r²SCAN-D4 0.27, LC-ωPBE-D3(BJ) 0.44, CCSD(T) 0.29 (on 12). Between like-charged cases that differ only in the ion or the ligand, the 104 changes were off by 29% of their measured mean size, and 99% of the 83 of 0.2 V or more had the right sign. Within one oxidation state, the 46 changes were off by 18% of their measured mean size, and 100% of the 35 of 0.2 V or more had the right sign. The check of ωB97M-V, whose marks were 0.3 V, 50% and 85%, was missed. For the 5 with this ligand, the mean error was +0.44, with a standard deviation of 0.12. Too few have this case's charges or this ion to give an error for those.", "standard potential against the hydrogen electrode, in V": {"ωB97M-V": 3.26, "PBE0-D3(BJ)": 2.93, "r²SCAN-D4": 2.66, "LC-ωPBE-D3(BJ)": 2.96}, "agreement": "The 4 methods agree in sign, and span 0.60, or 18% of ωB97M-V's value. They share the structures and the model of the water, whose errors aren't in that spread.", "in_another_continuum": {"ωB97M-V in C-PCM": 3.93}}], "free_energy's_parts_kJ_per_mol, with H₂ as the reductant": {"ωB97M-V energy in a vacuum": -656.7, "ωB97M-V SMD solvation": 1476.9, "the protons' cited hydration": -1112.5, "B3LYP-D4 nuclear motion, with spin and symmetry": -22.0, "total with no outer waters": -314.3, "ωB97M-V change to the model with outer waters": 81.7, "total with 12 outer waters": -232.6}, "species": [{"species": "[Ir(NH₃)₃(H₂O)₃]⁴⁺", "spin": "doublet", "spins_tried": ["doublet"], "ωB97M-V_⟨S²⟩": 0.753, "coordination_number": 6, "shape": "octahedral", "opposite_each_other": ["H₂O and NH₃", "H₂O and NH₃", "H₂O and NH₃"], "bonds_to_the_centre": [{"donor": "NH₃", "B3LYP-D4_lengths_Å": [2.046, 2.046, 2.063], "ωB97M-V_bond_orders": [0.58, 0.58, 0.56]}, {"donor": "H₂O", "B3LYP-D4_lengths_Å": [2.008, 2.011, 2.099], "ωB97M-V_bond_orders": [0.47, 0.47, 0.33]}], "ωB97M-V_charges_e": {"Ir": 1.68, "NH₃, on average": 0.46, "H₂O, on average": 0.32}, "ωB97M-V_spin_on_the_centre": 0.85, "most_positive_proton": {"on": "O", "ωB97M-V_charge_e": 0.482, "B3LYP-D4_bond_length_Å": 0.979}, "ωB97M-V_levels_eV": {"highest filled": -12.523, "lowest empty": -4.19}, "ωB97M-V_dipole_D": 1.19, "ωB97M-V_SMD_solvation_energy_kJ_per_mol": -3370.9, "B3LYP-D4_zero_point_energy_kJ_per_mol": 525.3, "symmetry_number": 3, "searched": {"relaxations by the learned potential": 528, "constitutions ranked by DFT": 12, "forms that DFT began to relax": 17}, "B3LYP-D4_harmonic_wavenumbers_cm⁻¹": "58 80 126 144 173 181 193 224 225 232 255 261 282 292 308 321 352 461 520 526 544 549 575 753 842 847 863 893 919 928 932 1012 1120 1372 1384 1406 1551 1562 1563 1566 1573 1589 1626 1684 1721 3382 3387 3404 3478 3479 3490 3492 3500 3505 3623 3639 3671 3718 3724 3741", "B3LYP-D4_atoms_Å": "Ir 0.000 0.000 0.000; N -1.378 -1.164 0.966; H -2.316 -0.740 0.923; H -1.154 -1.338 1.956; H -1.437 -2.085 0.506; N 1.530 -0.961 0.996; H 2.359 -0.357 1.077; H 1.824 -1.811 0.497; H 1.271 -1.246 1.950; N -0.197 1.317 1.554; H -1.129 1.754 1.554; H -0.042 0.894 2.480; H 0.494 2.075 1.452; O 1.301 1.244 -0.897; O -1.599 0.980 -0.942; O 0.076 -1.321 -1.511; H 0.982 2.004 -1.425; H 2.217 1.409 -0.594; H -2.047 0.465 -1.641; H -1.383 1.848 -1.337; H -0.569 -1.283 -2.246; H 0.480 -2.212 -1.466", "its_clusters_with_outer_waters": [{"hydrogen_bonds_given_to_the_outer_waters": 11, "hydrogen_bonds_taken_from_them": 1, "ωB97M-V_charge_on_them_e": 0.96, "B3LYP-D4_bonds_to_the_centre_Å": {"NH₃": [2.05, 2.064, 2.07], "H₂O": [1.986, 2.006, 2.111]}, "ωB97M-V_chemical_potential_less_that_with_no_outer_waters_kJ_per_mol": -123.2}], "the_first_cluster's_B3LYP-D4_atoms_Å": "Ir 0.000 0.000 0.000; N -1.442 -1.224 0.840; H -2.396 -0.850 0.681; H -1.311 -1.361 1.848; H -1.418 -2.156 0.407; N 1.397 -0.799 1.292; H 2.324 -0.386 1.141; H 1.490 -1.813 1.160; H 1.134 -0.623 2.282; N -0.599 1.362 1.410; H -1.563 1.668 1.238; H -0.534 0.972 2.368; H 0.003 2.221 1.409; O 1.346 1.261 -0.737; O -1.454 0.820 -1.292; O 0.421 -1.435 -1.337; H 0.947 2.004 -1.298; H 2.122 1.630 -0.114; H -1.605 0.203 -2.065; H -1.142 1.690 -1.662; H -0.263 -1.497 -2.080; H 0.657 -2.383 -0.970; O 0.966 3.697 1.621; H 0.622 4.344 0.966; H 0.847 4.085 2.517; O -0.088 5.231 -0.444; H 0.458 5.963 -0.775; H -0.956 5.627 -0.265; O 0.747 4.488 4.254; H 1.203 5.289 4.557; H -0.141 4.539 4.642; O -1.585 -1.233 -2.951; H -2.340 -1.780 -2.578; H -1.617 -1.294 -3.918; O -3.933 -0.182 -0.142; H -3.465 0.544 -0.593; H -4.736 0.207 0.237; O 2.055 2.045 4.655; H 1.623 2.922 4.545; H 2.818 2.065 4.057; O -3.501 -2.522 -1.655; H -3.002 -3.125 -1.064; H -3.776 -1.769 -1.087; O -0.078 3.008 -2.008; H -0.126 3.862 -1.505; H 0.080 3.237 -2.937; O 0.359 0.105 3.796; H 0.031 -0.421 4.539; H 0.969 0.787 4.180; O 0.853 -3.653 -0.246; H 1.365 -4.315 -0.736; H -0.064 -4.015 -0.164; O 2.999 2.177 0.870; H 3.748 2.656 0.483; H 2.380 2.867 1.239; O -1.829 -4.300 -0.133; H -1.960 -5.101 -0.667; H -2.159 -4.540 0.748"}, {"species": "[Ir(NH₃)₃(H₂O)₃]³⁺", "spin": "singlet", "spins_tried": ["singlet"], "coordination_number": 6, "shape": "octahedral", "opposite_each_other": ["H₂O and NH₃", "H₂O and NH₃", "H₂O and NH₃"], "bonds_to_the_centre": [{"donor": "NH₃", "B3LYP-D4_lengths_Å": [2.058, 2.059, 2.059], "ωB97M-V_bond_orders": [0.54, 0.53, 0.53]}, {"donor": "H₂O", "B3LYP-D4_lengths_Å": [2.114, 2.115, 2.115], "ωB97M-V_bond_orders": [0.31, 0.3, 0.31]}], "ωB97M-V_charges_e": {"Ir": 1.24, "NH₃, on average": 0.37, "H₂O, on average": 0.22}, "most_positive_proton": {"on": "O", "ωB97M-V_charge_e": 0.45, "B3LYP-D4_bond_length_Å": 0.974}, "ωB97M-V_levels_eV": {"highest filled": -10.337, "lowest empty": 0.386}, "ωB97M-V_dipole_D": 3.28, "ωB97M-V_SMD_solvation_energy_kJ_per_mol": -1894.0, "B3LYP-D4_zero_point_energy_kJ_per_mol": 520.7, "symmetry_number": 3, "searched": {"relaxations by the learned potential": 352, "constitutions ranked by DFT": 6, "forms that DFT began to relax": 7}, "B3LYP-D4_harmonic_wavenumbers_cm⁻¹": "82 90 96 102 126 147 178 180 191 208 215 222 232 239 241 424 429 443 530 532 541 615 629 650 786 805 817 831 839 846 857 862 869 1346 1349 1360 1584 1584 1588 1590 1592 1595 1612 1616 1626 3416 3416 3418 3513 3513 3514 3515 3516 3518 3701 3702 3703 3771 3771 3771", "B3LYP-D4_atoms_Å": "Ir 0.000 0.000 0.000; N -1.845 0.612 0.678; H -2.125 0.092 1.519; H -2.583 0.457 -0.019; H -1.882 1.608 0.924; N 0.055 1.552 -1.352; H -0.308 2.435 -0.974; H -0.502 1.342 -2.189; H 1.010 1.742 -1.677; N 0.946 1.175 1.400; H 1.938 1.301 1.167; H 0.543 2.116 1.484; H 0.915 0.760 2.339; O 1.906 -0.631 -0.664; O 0.013 -1.635 1.340; O -0.935 -1.277 -1.402; H 1.952 -0.838 -1.615; H 2.216 -1.433 -0.205; H -0.288 -1.447 2.247; H -0.527 -2.385 1.031; H -0.311 -1.688 -2.027; H -1.633 -0.875 -1.950", "its_clusters_with_outer_waters": [{"hydrogen_bonds_given_to_the_outer_waters": 12, "hydrogen_bonds_taken_from_them": 1, "ωB97M-V_charge_on_them_e": 0.7, "B3LYP-D4_bonds_to_the_centre_Å": {"NH₃": [2.064, 2.064, 2.068], "H₂O": [2.098, 2.112, 2.121]}, "ωB97M-V_chemical_potential_less_that_with_no_outer_waters_kJ_per_mol": -48.6}], "the_first_cluster's_B3LYP-D4_atoms_Å": "Ir 0.000 0.000 0.000; N -1.965 0.498 0.386; H -2.231 0.262 1.351; H -2.596 -0.022 -0.232; H -2.158 1.500 0.240; N 0.153 1.557 -1.352; H -0.464 2.344 -1.100; H -0.113 1.264 -2.297; H 1.114 1.925 -1.421; N 0.698 1.198 1.528; H 1.685 1.461 1.375; H 0.175 2.072 1.678; H 0.672 0.695 2.421; O 2.000 -0.514 -0.366; O -0.104 -1.602 1.386; O -0.719 -1.266 -1.530; H 2.331 -0.523 -1.300; H 2.306 -1.327 0.112; H -0.799 -1.450 2.083; H -0.327 -2.448 0.903; H -0.608 -2.214 -1.260; H -0.260 -1.139 -2.412; O 3.039 2.354 -1.558; H 3.479 3.166 -1.851; H 3.331 2.202 -0.624; O 0.470 -0.712 -3.825; H 0.550 -1.430 -4.471; H 1.395 -0.471 -3.580; O 2.638 -2.510 1.296; H 1.772 -2.340 1.712; H 2.531 -3.365 0.817; O 2.093 -4.776 -0.200; H 2.188 -5.653 0.206; H 2.562 -4.838 -1.047; O 3.597 1.814 1.056; H 4.025 0.943 1.257; H 4.084 2.471 1.575; O -0.437 -3.622 -0.279; H 0.410 -4.121 -0.305; H -1.170 -4.285 -0.259; O -2.004 -0.887 3.128; H -2.687 -1.536 3.358; H -1.674 -0.557 3.980; O 4.712 -0.641 1.573; H 4.032 -1.349 1.552; H 5.129 -0.715 2.445; O -2.468 -5.453 -0.232; H -3.113 -5.323 -0.946; H -2.997 -5.425 0.581; O -0.644 3.830 2.228; H -1.236 3.847 2.997; H -0.068 4.603 2.339; O 2.913 -0.019 -2.826; H 3.084 0.903 -2.500; H 3.763 -0.368 -3.133; O -1.844 3.403 -0.200; H -2.429 4.116 -0.493; H -1.470 3.694 0.664"}], "notes_on_the_results": {"doubts": ["[Ir(NH₃)₃(H₂O)₃]⁴⁺: Other clusters with outer waters were dropped as DFT relaxed them (in 1 attempt, the centre took an electron from an outer water; in 2 attempts, a hydroxide or hydronium ion split off), so any that lasted may be untypical."]}, "run_times": ["a search by a learned potential (OrbMol-v2, with a cheap continuum), with single points by B3LYP-D4 in C-PCM water in PySCF, 3 runs (3 to 25 atoms): 18 to 350 s each on 8 vCPUs (AMD EPYC, Intel Xeon).", "relaxation of the likeliest forms by B3LYP-D4 in C-PCM water, in PySCF, 3 runs (22 to 25 atoms): 536 to 1,786 s each on 8 vCPUs (AMD EPYC).", "a search by a learned potential (OrbMol-v2, with a cheap continuum), with single points and forces by B3LYP-D4 in C-PCM water in PySCF, 3 runs (25 atoms): 319 to 404 s each on 8 vCPUs (AMD EPYC, Intel Xeon).", "relaxation of the likeliest forms by B3LYP-D4 in C-PCM water, in PySCF (3 atoms): 17 s on 4 vCPUs (AMD EPYC).", "vibrations by B3LYP-D4 in C-PCM water, in PySCF, 2 runs (2 to 3 atoms): 5 to 7 s each on 4 vCPUs (AMD EPYC).", "def2-TZVPD single points in PySCF, in four functionals in SMD water, and in ωB97M-V also in C-PCM and a vacuum, 9 runs (2 to 22 atoms): 5 to 849 s each on 4 vCPUs (AMD EPYC, Intel Xeon).", "vibrations by B3LYP-D4 in C-PCM water, in PySCF, 2 runs (22 atoms): 388 to 582 s each on 16 vCPUs (AMD EPYC).", "a search of outer waters by a learned potential (OrbMol-v2, with a cheap continuum), 2 runs (58 atoms): 874 to 1,339 s each on 32 vCPUs (AMD EPYC).", "relaxation with outer waters by B3LYP-D4 in C-PCM water, in PySCF, 3 runs (58 atoms): 1,235 to 3,869 s each on 16 vCPUs (AMD EPYC, Intel Xeon).", "def2-TZVPD single points in PySCF, in three functionals in SMD water, 3 runs (58 atoms): 1,222 to 3,577 s each on 16 vCPUs (AMD EPYC, Intel Xeon).", "a search of outer waters by a learned potential (OrbMol-v2, with a cheap continuum), with a closed-shell stand-in for the centre (58 atoms): 1,083 s on 32 vCPUs (Intel Xeon).", "vibrations with outer waters by B3LYP-D4 in C-PCM water, in PySCF, 5 runs (58 atoms): 1,646 to 2,470 s each on 32 vCPUs (AMD EPYC).", "relaxation by B3LYP-D4 in C-PCM water, in PySCF (2 atoms): 17 s on 4 vCPUs (AMD EPYC)."]}